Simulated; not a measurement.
{"formula": "KAl3(SO4)2(OH)6", "space_group": "R-3m", "property": "the elastic constants, and the bulk, shear and Young's moduli", "method": {"name": "small strains, starting from the crystal as relaxed in AM05", "program": "VASP 6.6.1", "run_in": "AM05", "as_run": ["VASP strained the relaxed crystal, in AM05."], "by_quantity": ["bulk modulus: AM05, Hill's mean"], "in_general": "The cell is strained slightly along each independent direction, its atoms are relaxed, and the elastic constants are read from the stresses, in the ground state's own method and magnetic order. The moduli are Hill's means for a dense polycrystal at 0 K. They say how a perfect crystal gives at first, and nothing of when it yields or breaks. Our DFT code, VASP or ABINIT gives the forces and stresses, and our own scripts fit the constants to them. Outside our DFT code they also relax the atoms, and they correct VASP's stress for its cutoff."}, "notes": ["VASP strained the relaxed crystal, in AM05."], "structure": {"cell": {"a": 7.024, "c": 17.409}, "sites": [["K", "3a", 0, 0, 0], ["Al", "9d", 0.5, 0, 0.5], ["H", "18h", 0.1367, 0.8633, 0.5543], ["S", "6c", 0, 0, 0.3024], ["O", "6c", 0, 0, 0.3867], ["O", "18h", 0.1153, 0.8847, 0.7268], ["O", "18h", 0.1262, 0.8738, 0.14]], "relaxed_in": "AM05", "starting_structure": "a measured one from the Crystallography Open Database"}, "values": {"bulk_modulus_in_GPa": 54, "shear_modulus_in_GPa": 46, "Young's_modulus_in_GPa": 107}, "notes_on_the_results": {"notes": ["Elastic constants in GPa (atoms relaxed under strains of about 1%, x along a and y in the plane of a and b): C₁₁ = 172, C₁₂ = 40.1, C₁₃ = 17.6, C₃₃ = 59.2, C₄₄ = 35.8, C₁₄ = 1.2.", "A polycrystal, by Hill's mean: bulk modulus 53.7 GPa, shear modulus 46.0 GPa, Young's modulus 107 GPa, Poisson's ratio 0.17."]}, "run_times": {"this_calculation": ["The learned potential PET-OMat, finite-difference Hessian to precondition DFT's relaxation, 5 runs (26 atoms): 10 to 13 s each on 4 vCPUs (AMD EPYC), summing to 62 s.", "VASP, AM05 relaxation in a fixed cell for the elastic constants, 5 runs (26 atoms, 4×4×4 k-mesh): from 52 s (2 steps) to 3.5 min (4 steps) on 32 vCPUs, summing to 13 min.", "Together these used 6.8 vCPU-hours."]}}